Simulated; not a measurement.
{"formula": "InGa4Te7", "space_group": "Pmn2_1", "property": "orbital make-up of the electronic states", "method": {"name": "r²SCAN+rVV10, with Löwdin's projections of the states", "program": "our DFT code", "known_error": "In our tests on 61 crystals, our DFT code and VASP agreed within 0.05 eV on a centre and 1 point on a share nine times in ten, but another choice of orbitals often changes a share by 10 to 60% of itself, and typically moves a centre by 0.1 eV, or by 0.3 for an early metal's d and 0.7 for a metal's p."}, "notes": ["Our DFT code projects the states on free atoms' orbitals, made orthogonal by Löwdin's method, and our own script averages over energy, so counts and shares are approximate.", "A shell's centre is the mean energy of the middle 80% of its filled states, over all its element's atoms, and its marks are the means around their 10% and 90% points. Its count includes its share of the bonds, so a formally empty shell has one too.", "Energies are from the valence-band top, and states are counted down to −17 eV. A shell may have gaps between its marks, so its centre is a mean and needn't be a level. Weight in a distant band can pull a mark far out, and the centre too.", "The shares of the highest filled and the lowest empty state are means over any states that are degenerate with them. Those within 0.3 eV can differ, since a flatter band nearby can outweigh that state.", "The rest of the states lies in shells that aren't named, such as most elements' outer s, or in no orbital, as between the atoms.", "These states are calculated without spin–orbit coupling, which would split In 5p and Te 5p, and could mix or swap the make-up of the band edges.", "The remaining notes are on the crystal's structure and ground state.", "The ground state's band edges weren't searched for again with spin–orbit coupling, so its gap with that may be too wide. The ground state's two gaps alone don't show whether spin–orbit coupling has inverted the bands.", "With spin–orbit coupling a gap in r²SCAN+rVV10 is usually too narrow, unless the bands are inverted, so it needn't be nearer the real one than the gap without.", "r²SCAN+rVV10 can choose the wrong magnetic order, or give one to a crystal that really has none."], "caution": "The crystal's structure or ground state is in some doubt; see the notes after the results.", "structure": {"cell": {"a": 16.838, "b": 6.963, "c": 6.814}, "sites": [["In", "2a", 0, 0.071, 0], ["Ga", "4b", 0.1232, 0.644, 0.1782], ["Ga", "4b", 0.2484, 0.8425, 0.6856], ["Te", "2a", 0, 0.8136, 0.3428], ["Te", "4b", 0.1116, 0.7123, 0.8038], ["Te", "4b", 0.1151, 0.29, 0.3005], ["Te", "4b", 0.2408, 0.2073, 0.797]], "relaxed_in": "r²SCAN+rVV10", "starting_structure": "a calculated one from the Alexandria database"}, "values": {"filled_shells": {"In 5s": {"electrons_per_atom": 1.6, "centre_eV": -3.87, "lower_mark_eV": -6.4, "upper_mark_eV": -0.3}, "In 5p": {"electrons_per_atom": 1.4, "centre_eV": null, "lower_mark_eV": null, "upper_mark_eV": -0.6}, "Ga 4s": {"electrons_per_atom": 1.2, "centre_eV": -7.1, "lower_mark_eV": -12.0, "upper_mark_eV": -4.2}, "Ga 4p": {"electrons_per_atom": 1.9, "centre_eV": null, "lower_mark_eV": null, "upper_mark_eV": -1.5}, "Te 5s": {"electrons_per_atom": 1.7, "centre_eV": -10.93, "lower_mark_eV": -12.2, "upper_mark_eV": -6.1}, "Te 5p": {"electrons_per_atom": 4.2, "centre_eV": -2.47, "lower_mark_eV": -5.6, "upper_mark_eV": -0.8}}, "shares_within_0.3_eV_of_the_valence_band_top_percent": {"Te 5p": 63, "In 5s": 22, "In 5p": 8, "Ga 4p": 3, "Te 5s": 1, "Ga 4s": 1, "the rest": 2}, "shares_within_0.3_eV_of_the_conduction_band_bottom_percent": {"Te 5p": 55, "In 5s": 30, "In 5p": 8, "Ga 4p": 3, "Te 5s": 1, "Ga 4s": 1, "the rest": 2}, "shares_of_the_highest_filled_state_percent": {"Te 5p": 69, "In 5s": 18, "In 5p": 9, "Ga 4p": 1, "Te 5s": 1, "the rest": 1}, "shares_of_the_lowest_empty_state_percent": {"Te 5p": 49, "In 5s": 34, "In 5p": 7, "Ga 4p": 5, "Te 5s": 2, "Ga 4s": 2, "the rest": 2}}, "ground_state": {"method": "r²SCAN+rVV10", "program": "our DFT code", "energy_above_hull_meV_per_atom": 77, "magnetic_order": "antiferromagnetic"}, "notes_on_the_results": {"notes": ["Part of In 5p lies far down, among the s bands, which pull its lower mark down to −11.4 eV, and can pull its centre too, which comes out at −3.18 eV, so neither is given as a value.", "Part of Ga 4p lies far down, among the s bands, which pull its lower mark down to −11.4 eV, and can pull its centre too, which comes out at −4.80 eV, so neither is given as a value.", "The remaining notes are on the crystal's structure and ground state.", "In r²SCAN+rVV10, a gap as narrow as this crystal's is often half the real one, or less."]}, "run_times": {"this_property": ["Our DFT code, r²SCAN+rVV10 single point with density of states (48 atoms, 45 k-points, 128-point k-mesh for the density of states, spin-polarised): 77 min on 16 vCPUs (Intel Xeon)."]}}